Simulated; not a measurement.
{"formula": "LaCrWO6", "space_group": "P-31c", "property": "magnetocrystalline anisotropy and orbital moments", "method": {"name": "r²SCAN with spin–orbit coupling, in the projected form, by second variation", "program": "dft", "known_error": "On insulators with first-row d³ or high-spin d⁵ ions in our tests, it missed the measured anisotropy by up to 0.35 meV per magnetic atom. On eight of those in the DFT code, second variation missed by up to 0.13 meV, which was half of that crystal's measured value, and gave the wrong sign for one with a tiny anisotropy. r²SCAN has no unique form for spins that can tilt. On 60 random magnets with small cells, in the DFT code but with older PAW data and coarser k-meshes, the spin–orbit part in its multicollinear form, which we trust less, differed from the projected form's by a median of 21%, and had the other sign for 6. In the projected form, second variation came within 10% of self-consistent runs for 56 of the 58 of those that had both."}, "notes": ["These values belong to the calculated collinear order, which may well not be the real one, and another order would have others.", "With so heavy an element, second variation can be a third off a self-consistent result.", "The anisotropy is for 0 K, and includes the dipolar energy. We haven't tested the orbital moments against measurements.", "The remaining notes are on the crystal's structure and ground state.", "In our tests on oxides, the gap in r²SCAN with a U missed measured ones by 0.5 eV on average, and was about as often too wide as too narrow.", "With spin–orbit coupling a gap in r²SCAN+U is usually too narrow, so it needn't be nearer the real one than the gap without.", "r²SCAN+U can choose the wrong magnetic order, or give one to a crystal that really has none."], "caution": "Some of these results are doubtful; see the notes after them.", "structure": {"cell": {"a": 5.161, "c": 10.346}, "sites": [["La", "2b", 0, 0, 0], ["Cr", "2c", "1/3", "2/3", 0.25], ["W", "2d", "2/3", "1/3", 0.25], ["O", "12i", 0.0091, 0.378, 0.6458]], "relaxed_in": "r²SCAN+U (U = 1 eV on Cr and 3 eV on W)", "starting_structure": "a calculated one from the Open Quantum Materials Database"}, "values": {"anisotropy_constant_MJ_per_m3": 0.063, "anisotropy_energy_meV_per_magnetic_atom": 0.047, "easy_axis": "c", "direction_is_clear_of_the_known_error": false, "spin_magnetisation_T": 0.29, "orbital_moments_μB": {"spins along c": {"Cr": -0.026, "W": -0.009}, "spins along [1 −1 0]": {"Cr": -0.025, "W": -0.005}}}, "ground_state": {"method": "r²SCAN+U", "program": "dft", "energy_above_hull_meV_per_atom": 23, "magnetic_order": "ferromagnetic", "kind_of_order_is_decided_in_this_method": false}, "notes_on_the_results": {"notes": ["Spin–orbit coupling is added to the collinear state by second variation. In r²SCAN the spin moments within atomic spheres are Cr 2.40, W 0.03 μB. This calculation leaves out the U, so its moments and gap differ from the ground state's. Without spin–orbit coupling, and on a rough k-mesh, the gap is about 2.1 eV.", "The easy axis comes out as c. Spins at right angles to it, along [1 −1 0], cost 0.047 meV per magnetic atom more, so K = 0.063 MJ/m³. K is less than semilocal functionals usually miss by in an insulator, so which direction is easier isn't settled.", "In meV per magnetic atom, the energy along [1 −1 0] less that along c is made of +0.053 from spin–orbit coupling in second variation and −0.006 from the dipolar fields between the atoms (without a sample's shape). Half the change in each element's spin–orbit energy is La +0.001, Cr +0.064, W −0.014, O +0.000. That splits what two elements cause together equally between them, and would add up to the first part if second order were exact.", "Orbital moments are means over a site's atoms, projected on orthogonalised (Löwdin) atomic orbitals, in second variation, and positive where parallel to the atom's spin.", "The anisotropy field 2|K|/M would be 0.54 T and the hardness 0.96, but no field, magnetic hardness or energy product is given as a value, since K's sign isn't settled.", "The dipolar part is summed over the spin density of the run without spin–orbit coupling. It leaves out each atom's field on itself, taking an atom to be all the points that lie nearest to it. With touching spheres as the atoms, it would be −0.003 meV per magnetic atom, in place of −0.006.", "In its projected form, r²SCAN sees the spin density only along the direction that is being tested, so a tilt of the spins away from that direction has no exchange field.", "The finest k-mesh has 384 points, with a smearing of 0.05 eV. The directions are compared by their free energies at that smearing. The PAW data and the cutoff, of 594 eV, are the defaults of the DFT code.", "The remaining notes are on the crystal's structure and ground state.", "The magnetic order is undecided, since the lowest states are too close to rank with confidence.", "The gap depends on the order: in r²SCAN+U and on the same k-points, another state, with opposed spins and no net moment, has a gap that is 0.09 eV wider."]}, "run_times": {"this_property": ["r²SCAN single point (18 atoms, 48 k-points, spin-polarised): 16 s on 4 vCPUs (Intel Xeon).", "NumPy and SciPy, dipolar sum over the spin density: 14 s on 4 vCPUs (Intel Xeon).", "r²SCAN single point with force-theorem magnetic anisotropy, continued from the converged state (18 atoms, 48 k-points, 384-point k-mesh for the non-self-consistent bands, spin-polarised): 1.9 min on 4 vCPUs (Intel Xeon).", "Together these used 9.5 vCPU-minutes."]}}